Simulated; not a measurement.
{"material": "amorphous SiO₂/largely crystalline HfO₂ with an oxide layer of 50% Ra and 50% Zr", "family": "dipole layers between amorphous silica and largely crystalline hafnia", "design": {"dopant": "Zr", "codopant": "Ra", "share": 50}, "added_cations_1e14_per_cm2": {"Ra": 3.63, "Zr": 3.63}, "method": "Learned potentials made this structure. NEP89 quenched the two films, and PET-MAD relaxed them, and then, with every mass set to 25 u, melted the middle of the stack at 5000 K, held it at 3200 K for 4.5 ps, cooled it to 1400 K in 9 ps and then to 100 K, and relaxed it. r²SCAN at 500 eV (PAW, Γ point, dipole correction) then relaxed it for up to 12 steps, towards 0.12 eV/Å. Atoms tagged 0 stayed where the potentials put them, and those tagged 2 moved as one body. The undoped stacks' and crystalline oxides' values were calculated beforehand in the DFT code, with the same PAW files. A threshold shift is the vacuum step of a blank, which is the same stack with a layer of HfO₂, less this stack's.", "check_against_measurements": "This method missed its check: for six elements, differences between mean shifts were 0.32 V off, where 0.25 was allowed and predicting no change gives 0.44. That supports a large change's direction, and not its size. The other quantities are unchecked. No measured shift was compared for Ra. No measured shift was compared for Zr.", "limits": "There is no silicon channel, gate metal or fixed charge, and the layer was put at the interface by hand. The potentials have no explicit long-range electrostatics. PET-MAD's energies favour large dipoles more than r²SCAN's do, so it probably exaggerates differences between layers. The slab's free faces can set its gap. The melt's height is fixed by an assumed volume for each oxide, which the added thickness mostly repeats.", "note": "This is one small glass. Its step scatters from glass to glass by 0.6 to 1.2 V, depending on the layer, so only the mean of many is a prediction. A state's shares are as the DFT code divides it among the atoms, and another division would give other shares.", "zero_of_the_shifts": "The blank only adds HfO₂ to HfO₂, which should shift nothing, yet its vacuum step lies 0.26 ± 0.05 V from that of the stack with no layer, for an unknown cause. So the zero of these shifts is unsure by about that much, and those from the blank were mostly more negative than the measured ones.", "threshold_shift_of_all_cells_V": {"mean": -0.737, "standard_error": 0.071, "cells": 128, "mean_from_the_stack_with_no_layer": -0.472}, "r2SCAN": {"vacuum_step_hafnia_less_silica_eV": -0.583, "slab_gap_eV": 3.301, "highest_filled_state_shares": {"Si": 0.0, "O": 0.95, "Hf": 0.04, "Zr": 0.0, "Ra": 0.01}, "lowest_empty_state_shares": {"Si": 0.03, "O": 0.33, "Hf": 0.0, "Zr": 0.63, "Ra": 0.01}, "threshold_shift_V": -0.79, "largest_force_left_eV_per_angstrom": 0.067, "dopants": {"Ra": {"effective_coordination_number": 5.54, "oxygen_bond_angstrom": 2.786, "share_of_its_oxygens_on_Si": 0.28, "share_of_its_oxygens_on_Hf": 0.61}, "Zr": {"effective_coordination_number": 5.04, "oxygen_bond_angstrom": 2.073, "share_of_its_oxygens_on_Si": 0.5, "share_of_its_oxygens_on_Hf": 0.39}}, "Si_O_Si_bridges": 42, "oxygens_on_one_Si": 12, "O_O_bonds": 0}, "structure_from_the_learned_potentials": {"cell_angstrom": [10.5, 10.5, 30.0], "elements": "Si Si Si O Si O Si O O O O Si Si Si Si O O Si O Si Si O O Si O Si O O Si O O Si O Si O Si Si O Si Si Si O O O O O O O O Si O O O O Si O O O O O O O O O O O O O O O O O O Hf Hf O O O O O O O O O Hf O O O O O O O O Hf O O O Hf O Hf O O Hf O Hf Hf Hf O O O Hf O O Hf Hf O O Hf O O Hf Hf O O O Hf Hf O O Hf Hf O Hf O O O O Hf Hf O O Hf O O O O Zr Ra Zr Zr O Ra O O Zr O O Ra O O Ra O O O", "tags": "10111100011101110101110110100110100001000111000001010100100100000101011121111211211122212221211122121122112222222211222211212111121121211212122111111111111111111111", "positions_angstrom": [[4.508, 6.298, 10.804], [4.583, 10.281, 6.41], [6.884, 2.39, 12.979], [1.951, 1.067, 12.75], [10.259, 8.563, 12.403], [8.576, 3.729, 10.298], [7.96, 3.932, 8.796], [3.571, 0.845, 5.652], [2.392, 4.998, 7.914], [6.764, 0.816, 13.411], [5.778, 6.815, 9.943], [8.55, 6.162, 12.083], [2.43, 1.911, 6.169], [3.208, 0.818, 11.751], [4.915, 3.065, 10.763], [2.98, 0.644, 10.141], [4.439, 0.126, 8.013], [3.044, 4.672, 14.389], [9.932, 1.533, 7.668], [1.187, 2.47, 13.187], [9.348, 3.354, 11.652], [3.934, 2.275, 11.776], [4.771, 2.489, 9.191], [5.217, 8.875, 12.351], [6.339, 2.517, 11.408], [3.667, 1.329, 8.815], [3.118, 6.442, 10.021], [2.744, 3.464, 5.741], [8.448, 7.494, 6.967], [9.588, 7.136, 12.855], [1.076, 8.805, 13.178], [3.612, 7.319, 6.697], [4.776, 4.668, 10.946], [7.721, 10.218, 6.229], [0.664, 5.128, 6.048], [2.115, 6.365, 8.746], [6.062, 6.389, 8.436], [0.354, 2.838, 11.776], [2.249, 4.91, 6.289], [8.604, 1.15, 8.522], [9.87, 1.815, 6.065], [6.492, 3.488, 14.021], [10.236, 8.541, 10.75], [8.681, 6.491, 10.496], [9.361, 3.34, 5.727], [0.924, 1.578, 5.6], [7.606, 2.42, 8.337], [9.434, 7.773, 8.245], [8.337, 8.736, 5.927], [9.884, 7.316, 9.715], [4.711, 6.505, 7.575], [4.029, 10.038, 12.364], [7.852, 10.403, 7.841], [8.479, 2.237, 12.492], [9.651, 4.77, 6.471], [9.295, 4.494, 8.043], [0.667, 6.38, 9.463], [6.132, 10.405, 5.883], [3.072, 6.178, 5.641], [9.221, 4.728, 12.501], [4.128, 8.732, 6.111], [7.008, 7.414, 7.661], [8.808, 6.131, 6.137], [6.715, 4.896, 8.425], [2.352, 7.602, 7.707], [5.9, 8.705, 13.819], [8.712, 0.802, 5.485], [4.506, 7.431, 11.991], [2.51, 1.845, 7.796], [8.849, 0.79, 10.064], [2.135, 5.936, 14.807], [2.245, 3.695, 13.372], [8.556, 1.716, 24.441], [5.543, 7.858, 17.6], [7.811, 0.192, 20.433], [2.005, 5.453, 17.663], [7.137, 2.28, 20.487], [8.526, 3.466, 22.487], [6.76, 9.085, 16.534], [7.479, 5.099, 15.88], [0.872, 8.702, 24.515], [1.782, 7.565, 19.594], [2.115, 5.218, 20.559], [7.254, 8.722, 20.582], [4.681, 5.204, 22.971], [8.56, 8.708, 24.451], [8.523, 10.455, 22.495], [4.466, 6.494, 18.693], [5.8, 3.457, 22.675], [3.31, 1.708, 24.453], [8.529, 6.966, 22.486], [9.811, 7.462, 18.83], [0.556, 6.96, 22.686], [2.392, 3.276, 20.477], [5.822, 3.983, 18.018], [8.436, 3.022, 18.263], [3.312, 8.699, 24.441], [7.27, 6.957, 24.067], [8.904, 10.24, 18.792], [9.936, 5.212, 22.972], [4.302, 1.901, 20.761], [9.782, 5.35, 20.762], [7.265, 3.461, 24.067], [3.277, 6.937, 22.493], [8.385, 7.183, 20.371], [4.123, 10.354, 19.846], [9.936, 8.707, 22.984], [3.271, 10.461, 22.496], [3.272, 3.448, 22.487], [3.31, 5.195, 24.447], [9.937, 1.709, 22.979], [0.87, 1.71, 24.51], [0.867, 5.21, 24.505], [7.268, 10.459, 24.075], [3.47, 6.8, 20.41], [8.572, 0.234, 15.901], [0.548, 3.459, 22.689], [2.021, 10.455, 24.085], [6.121, 8.705, 24.499], [0.55, 10.457, 22.701], [8.96, 3.361, 20.263], [7.728, 4.949, 17.854], [6.115, 5.208, 24.497], [3.599, 3.872, 15.731], [8.557, 5.216, 24.438], [3.875, 4.907, 17.433], [5.634, 3.563, 20.047], [4.698, 5.126, 20.918], [9.59, 1.552, 20.858], [2.02, 6.951, 24.078], [0.625, 5.707, 19.092], [9.718, 5.184, 17.709], [4.68, 1.709, 22.977], [9.88, 8.689, 20.922], [6.118, 1.714, 24.5], [7.395, 7.104, 18.266], [4.338, 8.631, 20.823], [4.688, 8.703, 22.974], [0.658, 9.207, 19.408], [5.796, 10.458, 22.691], [0.612, 3.406, 19.52], [2.02, 3.455, 24.076], [5.802, 6.954, 22.676], [6.039, 0.293, 19.332], [6.351, 9.417, 11.29], [4.246, 9.306, 18.042], [7.732, 9.436, 14.7], [0.172, 1.684, 17.087], [7.806, 0.189, 11.604], [6.128, 5.521, 14.443], [4.365, 5.235, 13.651], [10.149, 5.387, 15.092], [7.38, 4.943, 19.969], [3.585, 3.481, 18.92], [8.891, 8.702, 17.369], [2.096, 0.12, 19.547], [8.989, 9.62, 12.809], [2.58, 8.448, 15.093], [5.049, 6.477, 16.166], [0.313, 2.402, 14.515], [6.411, 1.457, 16.966], [7.132, 6.204, 12.828], [0.393, 9.327, 17.382], [8.938, 8.028, 15.44]]}, "structure_after_r2SCAN": {"cell_angstrom": [10.5, 10.5, 30.0], "elements": "Si Si Si O Si O Si O O O O Si Si Si Si O O Si O Si Si O O Si O Si O O Si O O Si O Si O Si Si O Si Si Si O O O O O O O O Si O O O O Si O O O O O O O O O O O O O O O O O O Hf Hf O O O O O O O O O Hf O O O O O O O O Hf O O O Hf O Hf O O Hf O Hf Hf Hf O O O Hf O O Hf Hf O O Hf O O Hf Hf O O O Hf Hf O O Hf Hf O Hf O O O O Hf Hf O O Hf O O O O Zr Ra Zr Zr O Ra O O Zr O O Ra O O Ra O O O", "tags": "10111100011101110101110110100110100001000111000001010100100100000101011121111211211122212221211122121122112222222211222211212111121121211212122111111111111111111111", "positions_angstrom": [[4.502, 6.34, 10.806], [4.583, 10.281, 6.41], [6.813, 2.52, 12.972], [1.877, 1.362, 12.732], [10.139, 8.769, 12.309], [8.48, 3.806, 10.316], [7.96, 3.932, 8.796], [3.571, 0.845, 5.652], [2.392, 4.998, 7.914], [6.65, 0.956, 13.416], [5.774, 6.851, 9.931], [8.539, 6.336, 12.092], [2.43, 1.911, 6.169], [3.1, 0.972, 11.759], [4.92, 3.105, 10.731], [2.939, 0.727, 10.146], [4.439, 0.126, 8.013], [3.001, 5.035, 14.114], [9.932, 1.533, 7.668], [1.13, 2.781, 13.097], [9.243, 3.502, 11.687], [3.934, 2.37, 11.769], [4.771, 2.489, 9.191], [5.008, 9.029, 12.28], [6.335, 2.492, 11.348], [3.667, 1.329, 8.815], [3.118, 6.394, 10.002], [2.744, 3.464, 5.741], [8.448, 7.494, 6.967], [9.668, 7.267, 12.784], [0.844, 9.285, 13.126], [3.612, 7.319, 6.697], [4.848, 4.702, 10.864], [7.721, 10.218, 6.229], [0.664, 5.128, 6.048], [2.115, 6.365, 8.746], [6.062, 6.389, 8.436], [0.263, 3.046, 11.693], [2.249, 4.91, 6.289], [8.604, 1.15, 8.522], [9.87, 1.815, 6.065], [6.322, 3.682, 13.875], [10.255, 8.638, 10.665], [8.688, 6.571, 10.487], [9.361, 3.34, 5.727], [0.924, 1.578, 5.6], [7.606, 2.42, 8.337], [9.434, 7.773, 8.245], [8.337, 8.736, 5.927], [9.903, 7.364, 9.716], [4.711, 6.505, 7.575], [3.805, 10.157, 12.424], [7.852, 10.403, 7.841], [8.414, 2.359, 12.528], [9.651, 4.77, 6.471], [9.295, 4.494, 8.043], [0.669, 6.402, 9.458], [6.132, 10.405, 5.883], [3.072, 6.178, 5.641], [9.06, 4.86, 12.545], [4.128, 8.732, 6.111], [7.008, 7.414, 7.661], [8.808, 6.131, 6.137], [6.715, 4.896, 8.425], [2.352, 7.602, 7.707], [5.691, 8.832, 13.732], [8.712, 0.802, 5.485], [4.376, 7.604, 11.837], [2.51, 1.845, 7.796], [8.825, 0.827, 10.068], [2.158, 6.319, 14.565], [2.139, 4.054, 13.145], [8.257, 1.874, 24.208], [5.344, 8.07, 17.424], [7.562, 0.343, 20.21], [1.728, 5.602, 17.428], [6.87, 2.416, 20.24], [8.227, 3.625, 22.253], [6.56, 9.292, 16.386], [7.397, 5.247, 15.659], [0.572, 8.86, 24.281], [1.524, 7.749, 19.373], [1.851, 5.39, 20.339], [6.996, 8.87, 20.356], [4.381, 5.363, 22.738], [8.26, 8.867, 24.217], [8.224, 10.614, 22.261], [4.174, 6.705, 18.444], [5.501, 3.616, 22.441], [3.011, 1.867, 24.22], [8.23, 7.125, 22.252], [9.577, 7.644, 18.604], [0.257, 7.119, 22.452], [2.144, 3.445, 20.235], [5.564, 4.164, 17.788], [8.156, 3.157, 18.037], [3.012, 8.858, 24.208], [6.971, 7.116, 23.834], [8.729, 10.406, 18.616], [9.637, 5.371, 22.739], [4.015, 2.063, 20.514], [9.522, 5.512, 20.546], [6.965, 3.62, 23.834], [2.978, 7.096, 22.26], [8.124, 7.337, 20.127], [3.857, 10.521, 19.59], [9.637, 8.866, 22.751], [2.971, 10.62, 22.263], [2.972, 3.607, 22.254], [3.01, 5.354, 24.214], [9.638, 1.868, 22.746], [0.57, 1.869, 24.276], [0.568, 5.369, 24.272], [6.968, 10.618, 23.842], [3.195, 6.974, 20.18], [8.451, 0.272, 15.736], [0.249, 3.618, 22.455], [1.722, 10.614, 23.851], [5.822, 8.864, 24.265], [0.25, 10.616, 22.468], [8.711, 3.52, 20.011], [7.472, 5.101, 17.622], [5.816, 5.367, 24.263], [3.532, 4.204, 15.441], [8.258, 5.375, 24.204], [3.636, 5.109, 17.211], [5.392, 3.724, 19.811], [4.416, 5.28, 20.674], [9.314, 1.713, 20.642], [1.72, 7.11, 23.844], [0.378, 5.898, 18.903], [9.448, 5.311, 17.621], [4.38, 1.868, 22.744], [9.614, 8.844, 20.702], [5.818, 1.873, 24.267], [7.147, 7.246, 18.078], [4.057, 8.802, 20.576], [4.388, 8.862, 22.741], [0.385, 9.404, 19.183], [5.496, 10.617, 22.457], [0.364, 3.534, 19.32], [1.721, 3.614, 23.842], [5.503, 7.113, 22.443], [5.785, 0.404, 19.128], [6.066, 9.666, 11.189], [3.979, 9.525, 17.756], [7.543, 9.536, 14.519], [-0.111, 1.85, 16.968], [7.566, 0.368, 11.493], [6.032, 5.784, 14.313], [4.339, 5.487, 13.332], [10.212, 5.542, 15.078], [7.116, 5.07, 19.76], [3.319, 3.676, 18.668], [8.683, 8.904, 17.137], [1.825, 0.319, 19.292], [8.708, 9.651, 12.597], [2.352, 8.844, 15.082], [4.956, 6.715, 15.967], [0.291, 2.76, 14.445], [6.23, 1.594, 16.761], [7.102, 6.531, 12.758], [0.202, 9.465, 17.154], [8.68, 8.1, 15.274]]}, "run_times": ["melt and quench of 2 cells with the learned potential PET-MAD, 64 runs (164 atoms): 1,951 to 5,797 s each on 4 vCPUs (AMD EPYC, Intel Xeon).", "r²SCAN relaxation, 128 runs (164 atoms): 260 to 1,866 s each on 16 vCPUs (AMD EPYC, Intel Xeon).", "HSE06 single point, 4 runs (164 atoms): 632 to 1,075 s each on 16 vCPUs (AMD EPYC, Intel Xeon)."]}